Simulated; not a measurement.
{"formula": "LiH", "space_group": "Fm-3m", "property": "point defect", "of": {"defect": "Li vacancy"}, "method": {"name": "HSE06 supercell at one k-point, with the atoms held where r²SCAN left them after a search in PBEsol, and corrected for its size", "program": "VASP 6.6.1, with our DFT code for the band gap and the permittivities, and pydefect 0.10.1 for the correction"}, "notes": ["Charges from +1 to −1 were calculated, in a supercell of 96 atoms whose images lie 9.8 Å apart. There, at one mean-value k-point, away from Γ, VASP relaxed eight defect structures with PBEsol, and then, with r²SCAN, the best at each charge that the defect held. A relaxation stops, often at its first step in the second functional, once it is predicted to gain under 4 meV more in the first or 8 meV in the second, and that gain is counted. One that runs out of steps may have up to 50 meV left. The size correction (after Kumagai and Oba) uses a static permittivity of 13.4.", "Only the nearest neighbours are listed, so longer bonds may be left out.", "The remaining notes are on the crystal's structure and ground state.", "The gap in r²SCAN is typically 20 to 30% too narrow, by our tests."], "caution": "Some of these results are doubtful; see the notes after them.", "values": {"host_band_gap_eV": 3.97, "stable_charges": [1, -1], "transition_levels": [{"charges": "+1/-1", "above_valence_band_eV": 1.62, "below_conduction_band_eV": 2.35}]}, "structure": {"cell": {"a": 4.005}, "sites": [["Li", "4a", 0, 0, 0], ["H", "4b", 0.5, 0.5, 0.5]], "relaxed_in": "r²SCAN", "starting_structure": "a measured one, of the deuterated compound, from the Crystallography Open Database"}, "ground_state": {"method": "r²SCAN", "program": "our DFT code", "energy_above_hull_meV_per_atom": 0, "magnetic_order": "none"}, "notes_on_the_results": {"notes": ["VASP then ran HSE06 on four of the defect's structures and on the perfect cell, with the atoms held. Those are the states that were stable in r²SCAN or might become so, and the hybrid hasn't tested any other charge. The valence-band top is the perfect cell's highest level, moved by r²SCAN's step from its k-point to the true top, and the gap of 4.0 eV is HSE06's by our DFT code.", "As the Fermi level rises through the gap, the defect's charge goes from +1 to −1. (+1/−1) lies 1.62 eV above the valence-band top and 2.35 eV below the conduction-band bottom. It takes more than one electron at once (negative U), and there the charge 0 lies 1.06 eV higher.", "Counting from the valence-band top, the study from r²SCAN's energies, in the same gap, has (+1/−1) at 1.58 eV.", "At a charge of −1, its 6 nearest H (at first 2.00 Å away) move about 0.15 Å outwards. At a charge of +1, one H atom nearby moves 1.2 Å towards the site, and then has 1 H at 0.76 Å, while one other H atom moves 1.1 Å towards the site.", "HSE06 often makes so wide a gap too narrow, by a few tenths of an eV or, in the widest, by over 2 eV, so levels may lie further from one edge or both than is given, and one just inside the true gap may be missed.", "The remaining notes are on the crystal's structure and ground state.", "Its volume ends 5% smaller than in the measured structure from which it began, which is beyond the usual error."], "on_the_method": {"known_error": "This sort of defect wasn't checked systematically, but donors' levels deeper than 0.1 eV were 0.3 eV from measured ones on average, and anion vacancies' 0.5 eV."}}, "run_times": {"this_property": ["Our DFT code, r²SCAN single point (2 atoms, 8×8×8 k-mesh): 3 s on 4 vCPUs (Intel Xeon).", "Our DFT code, HSE06 single point with band energies (2 atoms, 7×7×7 k-mesh, bands at 1 k-point): 3 s on 16 vCPUs (Intel Xeon).", "Our DFT code, r²SCAN single point with band energies (2 atoms, 10×10×10 k-mesh, bands at 4 k-points): 3 s on 4 vCPUs (Intel Xeon).", "Our DFT code, r²SCAN DFPT Γ-point phonons, permittivity and Born charges with their ground state (2 atoms, 8×8×8 k-mesh, 12×12×12 k-mesh for the density and further k-points of its own for the field's response): 8 s on 4 vCPUs (Intel Xeon).", "pydefect, finite-size charge corrections, 17 runs: 2 to 3 s each on 4 vCPUs, summing to 35 s.", "Its runs, timed or not, include those on the perfect crystal, and the semilocal search for the defect's structures."]}}